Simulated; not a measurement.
{"formula": "Cu2GaAlSe4", "space_group": "I-42m", "property": "point defect", "of": {"defect": "F on Se's site"}, "method": {"name": "r²SCAN supercell at one k-point, searched from several starting structures in PBEsol, corrected for its size, and set against HSE06's band edges", "program": "VASP 6.6.1, with our DFT code for the band edges and the permittivity, and pydefect 0.10.1 for the correction"}, "notes": ["Charges from +1 to −1 were calculated, in a supercell of 48 atoms whose images lie 10.4 Å apart. There, at one mean-value k-point, away from Γ, VASP relaxed nine defect structures with PBEsol, and then, with r²SCAN, the best at each charge that the defect held. A relaxation stops, often at its first step in the second functional, once it is predicted to gain under 4 meV more in the first or 8 meV in the second, and that gain is counted. One that runs out of steps may have up to 50 meV left. The size correction (after Kumagai and Oba) uses a static permittivity of 9.9 to 10.7 by axis.", "F₂ is taken as no richer than at 1000 K and 1 bar, and all else is at 0 K.", "The remaining notes are on the crystal's structure and ground state.", "r²SCAN puts Cu's and Ag's filled d levels too high, so such a compound's gap is typically 0.6 to 1.1 eV too narrow, and can close."], "caution": "Some of these results are doubtful; see the notes after them.", "structure": {"cell": {"a": 5.542, "c": 11.294}, "sites": [["Cu", "4d", 0, 0.5, 0.25], ["Ga", "2a", 0, 0, 0], ["Al", "2b", 0, 0, 0.5], ["Se", "8i", 0.2481, 0.2481, 0.3728]], "relaxed_in": "r²SCAN", "starting_structure": "a calculated one from the Alexandria database"}, "values": {"host_band_gap_eV": 1.37, "stable_charges": [1, 0, -1], "transition_levels": [{"charges": "+1/0", "above_valence_band_eV": 0.84, "below_conduction_band_eV": 0.52}, {"charges": "0/-1", "above_valence_band_eV": 0.97, "below_conduction_band_eV": 0.4}], "formation_energy_with_fermi_level_at_valence_band_top_eV": {"+1": 1.51, "0": 2.35, "-1": 3.32}, "formation_energy_with_fermi_level_in_mid_gap_eV": 2.19, "growth_for_these_energies": {"favours_the_defect": "most", "chemical_potentials_from_elements_at_0_K_eV": {"F": -4.76, "Se": -0.91}, "in_equilibrium_with": ["the phases into which the crystal would decompose, in its place", "elemental Cu", "solid CuAlSe₂ from the Materials Project", "solid CuGaSe₂ from the Materials Project", "solid AlF₃ from the Materials Project", "solid GaSe from the Materials Project"]}, "unpaired_electrons": {"+1": 0, "0": 1, "-1": 0}, "capture_of_a_carrier": {"charge_before": 0, "captures": "hole", "zero_phonon_line_eV": 0.84, "relaxation_energy_eV": 0.43, "mean_phonon_energy_meV": 16, "huang_rhys_factor": 27.8, "classical_barrier_to_nonradiative_capture_eV": 0.1, "emission_peak_if_radiative_eV": 0.41, "emission_width_at_300_K_eV": 0.36}}, "ground_state": {"method": "r²SCAN", "program": "our DFT code", "energy_above_hull_meV_per_atom": 13, "magnetic_order": "none"}, "notes_on_the_results": {"notes": ["Aligned by the mean electrostatic potential, HSE06's valence-band top lies 0.63 eV below r²SCAN's, and its conduction-band bottom 0.12 eV above r²SCAN's, whose gap is 0.62 eV with the supercell's settings. Unless it is said below, a deep level stays put while those edges move, so its depth changes by that edge's shift.", "At a charge of +1, it has 1 Al at 1.71 Å and 1 Ga at 2.64 Å, where Se had 2 Cu at 2.40 Å, 1 Al at 2.42 Å and 1 Ga at 2.44 Å (of which 2 Cu are now 3.49 to 3.53 Å away), and lies 0.8 Å off the site. At a charge of 0, with one unpaired electron and 40% of the atoms' spin on one Ga, it has 1 Al at 1.69 Å, where Se had 2 Cu at 2.40 Å, 1 Al at 2.42 Å and 1 Ga at 2.44 Å (of which 2 Cu are now 3.06 to 3.26 Å away and 1 Ga is now 2.81 Å away), and lies 0.8 Å off the site. At a charge of −1, it has 1 Al at 1.68 Å, where Se had 2 Cu at 2.40 Å, 1 Al at 2.42 Å and 1 Ga at 2.44 Å (of which 2 Cu are now 2.90 to 3.12 Å away and 1 Ga is now 2.70 Å away), and lies 1.0 Å off the site, and one Ga atom has moved 0.8 Å towards the defect's site.", "These energies put the crystal 13 meV per atom above its competing phases of other formulas, which is within the functional's error, so it is taken as level with them, which narrows the chemical potentials' range or fixes them.", "At a charge of 0 the defect can capture a hole from the valence-band top, which frees 0.84 eV. The atoms then move, by 6.3 amu^½ Å in mass-weighted distance, and give 0.43 eV to phonons, so the emission peaks at 0.41 eV. By the forces that set off that motion, the phonons' mean energy is 16 meV, and so the Huang–Rhys factor is 28. That makes the band 0.19 eV wide at half its height in the cold, and 0.36 eV at 300 K. The two states' parabolas cross 0.10 eV up, which is the classical barrier to capture without light. Any error in HSE06's gap passes into these energies. Stiff modes rule the phonons' mean energy, so the Huang–Rhys factor is a lower bound. In our tests in GaN, this method's emission peaks were 0.15 to 0.9 eV too low.", "Not every starting structure settled in the search for a distortion that traps an electron at a charge of +1, so a lower state at a charge of 0 may have been missed.", "These further numbers aren't settled. At a charge of 0 the search for a trapped electron found one that is bound by 0.54 eV, but its level reached the gap's other edge, where this method can't follow it. The distortion that traps the electron costs 0.43 eV, so that its light would peak at 0.39 eV.", "The depth of the level (0/−1) is nearly all the valence-band top's move to HSE06's and the size correction, so it may in truth be shallow. The charge 0 is stable by only 0.06 eV, which is within this method's error, so it may not be stable at all. Only the nearest neighbours are listed, so longer bonds may be left out.", "The remaining notes are on the crystal's structure and ground state.", "Another structure of this formula, one from the Materials Project in space group I-4, lies 12 meV per atom below the crystal."], "on_the_method": {"known_error": "Twenty donors' levels were 0.15 eV from measured ones on average, but the seven deeper than 0.1 eV were 0.4 off and the worst 1.4; formation energies were 0.5 eV off for Schottky and Frenkel pairs, nearly all in halides, and a like calculation of neutral oxygen vacancies was 0.8 eV off."}}, "run_times": {"this_property": ["Our DFT code, r²SCAN single point (8 atoms, 75 k-points): 7 s on 4 vCPUs (AMD EPYC).", "Our DFT code, HSE06 single point with band energies (8 atoms, 5×5×5 k-mesh, bands at 1 k-point): 75 s on 16 vCPUs (AMD EPYC).", "Our DFT code, r²SCAN single point with band energies (8 atoms, 147 k-points, bands at 4 k-points): 8 s on 4 vCPUs (AMD EPYC).", "Our DFT code, r²SCAN DFPT Γ-point phonons, permittivity and Born charges with their ground state (8 atoms, 245 k-points, further k-points of its own for the field's response): 2.5 min on 16 vCPUs (Intel Xeon).", "pydefect, finite-size charge corrections, 13 runs: 2 to 3 s each on 4 vCPUs (AMD EPYC), summing to 28 s.", "Its runs, timed or not, include those on the perfect crystal, and any on an element, but not those behind its hull of competing phases."]}}